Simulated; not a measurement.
{"title": "BH₂* → BH* + H*, at two neighbouring rebonded atoms at a step's foot (Si–BH₂ and Si–H) on Si(001)-2×1 with rebonded SB steps", "sort": "decomposition of an adsorbed fragment", "process": "epitaxy on Si from the vapour, or its doping, pretreatment or contamination", "equation": "BH₂* → BH* + H*", "surface": "Si(001)-2×1 with rebonded SB steps: a strip of the top layer, three dimers long, that repeats every eight surface spacings. The steps cross its dimer rows, and the lower terrace's first atoms are bonded to their edges. It is clean but for the reacting site. The site is two neighbouring rebonded atoms at a step's foot (Si and Si), of which the first bears BH₂ and the second H. In the equation, * marks a group on the surface.", "series": [{"series": "decomposition of an adsorbed fragment, as the face changes (reaction: BH₂* → BH* + H*; crystal: Si; cover of the other sites: none; other atom's group: H)", "what_changes": "the face", "here": "(001)-2×1 with rebonded SB steps, at two neighbouring rebonded atoms at a step's foot (Si–BH₂ and Si–H)"}, {"series": "decomposition of an adsorbed fragment, as the reaction changes (crystal: Si; face: (001)-2×1 with rebonded SB steps; cover of the other sites: none; site: two neighbouring rebonded atoms at a step's foot; other atom's group: H)", "what_changes": "the reaction", "here": "BH₂* → BH* + H*, at two neighbouring rebonded atoms at a step's foot (Si–BH₂ and Si–H)"}], "method": {"slab": "The slab has 7 atomic layers, and was built at the bulk's r²SCAN+rVV10 lattice constants. Its lowest two layers are held, as is the underside's ending of H. The top's reconstruction and cover were chosen, and weren't tested against others. For this record DFT relaxed all but the 128 held atoms of the slab's 272 (BSi₂₀₄H₆₇), in a periodic cell of 15.37 by 30.75 Å at 90° (4.73 nm²) that is 22.5 Å high.", "dft": "Plane-wave PAW DFT in our DFT code, with a cutoff of 510 eV (around which the plane waves fade out), the single k-point (0.25, 0.25), Gaussian smearing of 0.02 eV and a dipole correction. Structures were converged on r²SCAN+rVV10's own forces, to 0.03 eV/Å unless a doubt says otherwise, by our optimiser, in which a learned potential only chooses the next point. Each energy is then a single point with a search for lower electronic states, magnetic ones included. The values in HSE06-D3(BJ), rev-vdW-DF2 and RPBE are such single points on r²SCAN+rVV10's structures, and not those methods' own minima or saddles. RPBE has no dispersion term, so can put a state that dispersion binds, as it does a large adsorbed molecule, far too high.", "search": "Paths were searched with the potential PET-MAD (PET-MAD-S 1.6, learned from r²SCAN without spin), with D3(BJ) added. From 5 choices of reacting atoms it relaxed 98 poses with the bonds half made, tried to climb from 10 of them to saddles, and drove the bonds from 10 other starts, and found 6 paths, repeats included. The choices were of these sorts: the group's H moves to a surface Si atom that is two bonds from its site, and its B atom bonds to a surface Si atom that is bonded to its site; the group's H moves to a surface Si atom that is three or more bonds from its site, and its B atom bonds to a surface Si atom that is bonded to its site; the group's H moves to a surface Si atom that is three or more bonds from its site, and its B atom bonds to a surface Si atom that is two bonds from its site; the group's H moves to a surface Si atom that is two bonds from its site, and its B atom bonds to a surface Si atom that is two bonds from its site. One of the lowest paths was then tried in DFT. Each saddle has a negative curvature in DFT, and was followed down on both sides. A lower path, or another reaction altogether, may exist.", "zero_point_terms": "They are harmonic, from the vibrations of 12 atoms at and around the reacting bonds, with all the others held. Each is for r²SCAN+rVV10's own states, and needn't suit a method whose value is between others.", "warnings": "The optimiser's points go through the program's interface for dynamics, which can warn of a trajectory's energy whenever the search jumps to an unrelated structure. A real change of electronic state at a given structure shows against its single point, and is then listed as a doubt."}, "known_errors": ["This sort of step missed our check against measurements. Against a barrier that we estimated from the measured lifetime of SiH₃ on Si(001) and an assumed prefactor, with zero-point terms added and the lowest of our mechanisms, r²SCAN+rVV10 was 0.34 eV too low (36% of its size). On the same structures the error was 0.34 eV (37%) in HSE06-D3(BJ), 0.53 eV (56%) in rev-vdW-DF2, 0.40 eV (43%) in RPBE.", "In 94 random steps of this kind, a second search with two to four times the tries found a path more than 0.1 eV lower, or one with no barrier, in 6, where barriers averaged 1.0 eV. Six slower ones hadn't ended, and neither search can find a mechanism that wasn't among its routes.", "On our structures, mostly of non-metals, VASP's single points repeated 133 of r²SCAN+rVV10's barriers to 0.008 eV on average (1% of their mean size), and 159 reaction energies to 0.012 eV (1%). A finer k-mesh moved such values by under 0.01 eV on average (under 1%), and by 0.17 eV at most.", "Energies are electronic ones, extrapolated to no smearing, with no zero-point, thermal or entropy terms and no spin–orbit coupling. They hold for this slab and coverage, and the slab's size wasn't varied for this case."], "doubts": ["Some of these results are doubtful; see the notes after them."], "reacting_bonds": {"site_and_mechanism": "the group's H moves to a surface Si atom that is three or more bonds from its site, and its B atom bonds to a surface Si atom that is two bonds from its site", "bonds_to_form": ["H271–Si19", "B270–Si22"], "bonds_to_break": ["B270–H271"]}, "outcome": "One saddle was found on the path.", "values": [{"quantity": "barrier", "definition": "The energy of the saddle less that of the surface before the step. The path itself starts 0.20 eV above the latter, and no barrier between those two was calculated.", "eV": null}, {"quantity": "reverse barrier", "definition": "The energy of the saddle less that of the path's end.", "eV": {"r²SCAN+rVV10": 2.61, "HSE06-D3(BJ)": 2.69, "rev-vdW-DF2": 2.41, "RPBE": 2.53}, "agreement": "The slab's 3 methods with dispersion span 0.28 eV, or 11% of r²SCAN+rVV10's value.", "zero_point_term_to_add_eV": {"r²SCAN+rVV10": -0.13}}, {"quantity": "reaction energy", "definition": "The energy of the path's end less that of the surface before the step. It's negative where the step releases energy. The product is the minimum in which this path ends, and may not be the lowest.", "eV": null}], "rate_constants": {"about": "log₁₀ of rates in s⁻¹ over one saddle at one site, by harmonic transition-state theory. Each takes its method's energies, and r²SCAN+rVV10's quantum vibrations of the atoms that the zero-point terms cover, with those under 50 cm⁻¹ raised to that. The spread is that of the methods with dispersion. It isn't the whole error, since tunnelling, other paths, anharmonic motion and the other atoms' entropy are left out. None is given where a barrier is too low for the theory, or from a molecule that the method binds by under 3kT. They haven't been checked against measurements, and aren't rates of growth or etching.", "tables": [{"of": "Backwards from the path's end over the saddle.", "rates": [{"celsius": 400, "log10_per_second": {"r²SCAN+rVV10": -5.0, "HSE06-D3(BJ)": -5.6, "rev-vdW-DF2": -3.4, "RPBE": -4.3}, "spread_in_decades": 2.2}, {"celsius": 600, "log10_per_second": {"r²SCAN+rVV10": -0.6, "HSE06-D3(BJ)": -1.0, "rev-vdW-DF2": 0.6, "RPBE": -0.1}, "spread_in_decades": 1.6}, {"celsius": 800, "log10_per_second": {"r²SCAN+rVV10": 2.2, "HSE06-D3(BJ)": 1.8, "rev-vdW-DF2": 3.2, "RPBE": 2.6}, "spread_in_decades": 1.4}, {"celsius": 1000, "log10_per_second": {"r²SCAN+rVV10": 4.1, "HSE06-D3(BJ)": 3.8, "rev-vdW-DF2": 4.9, "RPBE": 4.4}, "spread_in_decades": 1.1}]}]}, "notes": ["A separate search over sites and conformers found no product of this equation alone that lies more than 0.05 eV below this path's.", "HSE06-D3(BJ)'s values are less sure, since the program warned of the surface before the step, the saddle and the path's end (dispersion reference change).", "rev-vdW-DF2's values are less sure, since the program warned of the saddle (changed order, unconfirmed state).", "In rev-vdW-DF2 the atoms' moments differ much from r²SCAN+rVV10's in the saddle and the path's end.", "RPBE's values are less sure, since the program warned of the saddle (changed order, unconfirmed state)."], "states": {"about": "All of these are r²SCAN+rVV10's, unless a key names another method. An atom's number is its place in the cell, and a bonded neighbour is any atom within about 1.3 times the sum of the covalent radii, which at a saddle can be a mere contact. Energies count from the surface before the step, with any arriving gas far away. An imaginary wavenumber is from DFT's curvature along a direction that the optimiser's model gave, so its size is a lower limit. Stiff vibrations are the harmonic ones above 1300 cm⁻¹, of the atoms around the reacting bonds alone. Bader's charges are left out where their basins were doubtful, and on a slab with covalent bonds between like atoms, where their signs can mislead. Löwdin's are on another scale, and are too positive by the electrons that their orbitals miss, as their mean shows. Atoms' moments are Hirshfeld's. A slab's gap and edges are those of the whole thin slab at its k-points, surface states and underside included, so they aren't the material's own. Those points omit Γ, so they can overstate even the slab's gap, and serve only to compare states. The dipole is the whole cell's, and is positive where its positive end is on top.", "in_order": [{"state": "the surface before the step", "is": "a minimum", "energy_eV": 0.0, "lengths_Å": {"H271–Si19": 4.58, "B270–Si22": 2.39, "B270–H271": 1.2}, "stiff_vibrations_per_cm": [2280, 2584], "bonded_neighbours_Å": {"Si19": "Si51 2.33, Si50 2.34, Si15 2.34", "Si22": "Si54 2.37, Si53 2.43, Si26 2.48, B270 2.39", "B270": "H271 1.20, H272 1.24, Si23 2.00, Si54 2.11, Si22 2.39", "H271": "B270 1.20"}, "loewdin_charges_e": {"Si19": 0.24, "Si22": 0.33, "B270": -0.57, "H271": 0.1, "mean of all atoms": 0.04}, "gap_eV": {"r²SCAN+rVV10": 0.36, "HSE06-D3(BJ)": 0.65}, "band_edges_from_the_vacuum_eV": {"r²SCAN+rVV10": {"highest_filled": -5.02, "lowest_empty": -4.66}, "HSE06-D3(BJ)": {"highest_filled": -5.13, "lowest_empty": -4.48}}, "dipole_e_Å": -0.39}, {"state": "the path's start", "is": "a minimum", "energy_eV": 0.2, "lengths_Å": {"H271–Si19": 3.68, "B270–Si22": 3.13, "B270–H271": 1.2}}, {"state": "the saddle", "is": "a saddle", "energy_eV": 1.74, "lengths_Å": {"H271–Si19": 1.7, "B270–Si22": 3.56, "B270–H271": 1.85}, "angles_deg": {"B270–H271–Si19": 152, "H271–B270–Si22": 137}, "imaginary_wavenumber_per_cm": 1134, "stiff_vibrations_per_cm": [2635], "bonded_neighbours_Å": {"Si19": "H271 1.70, Si50 2.33, Si51 2.34, Si15 2.58", "Si22": "Si53 2.37, Si54 2.39, Si26 2.49", "B270": "H272 1.19, Si23 1.92, Si54 2.28", "H271": "Si19 1.70"}, "loewdin_charges_e": {"Si19": 0.14, "Si22": 0.06, "B270": -0.37, "H271": -0.02, "mean of all atoms": 0.04}, "moments_muB": {"cell": 2.0, "Si15": 0.6, "Si21": 0.56, "Si22": -0.52, "Si3": 0.39}, "gap_eV": {"r²SCAN+rVV10": 0.42, "HSE06-D3(BJ)": 0.64}, "dipole_e_Å": -0.19}, {"state": "the path's end", "is": "a minimum", "energy_eV": -0.87, "lengths_Å": {"H271–Si19": 1.49, "B270–Si22": 2.01, "B270–H271": 4.68}, "stiff_vibrations_per_cm": [2162, 2558], "bonded_neighbours_Å": {"Si19": "H271 1.49, Si51 2.36, Si50 2.36, Si15 2.40", "Si22": "B270 2.01, Si53 2.45, Si26 2.46, Si54 2.48", "B270": "H272 1.20, Si23 2.00, Si22 2.01, Si54 2.09", "H271": "Si19 1.49"}, "loewdin_charges_e": {"Si19": 0.17, "Si22": 0.26, "B270": -0.6, "H271": -0.04, "mean of all atoms": 0.04}, "moments_muB": {"cell": 0.0, "Si21": -0.59, "Si15": 0.57, "Si3": -0.41, "Si2": -0.4}, "gap_eV": {"r²SCAN+rVV10": 0.47, "HSE06-D3(BJ)": 0.74}, "dipole_e_Å": -0.22}]}, "structures": {"about": "Positions in Å of the reacting groups and the atoms that hold them, with the vacuum along +z. The slab is periodic in its plane, so two bonded atoms may be printed a cell apart. The minima and saddles are r²SCAN+rVV10's.", "the path's start": "Si15 7.68 2.74 13.54; Si19 7.68 5.04 13.44; Si22 3.78 10.59 13.67; Si23 7.81 10.66 13.78; Si26 3.80 13.07 13.57; Si50 5.65 5.68 12.46; Si51 9.71 5.67 12.46; Si53 1.88 9.79 12.52; Si54 5.72 9.78 12.56; B270 6.54 9.56 14.71; H271 6.68 8.36 14.68; H272 5.77 10.05 15.48", "the saddle": "Si15 7.66 2.99 13.70; Si19 7.63 5.57 13.54; Si22 3.83 10.55 13.69; Si23 7.83 10.38 13.77; Si26 3.81 13.04 13.58; Si50 5.64 5.70 12.34; Si51 9.67 5.73 12.40; Si53 1.91 9.79 12.52; Si54 5.73 9.65 12.57; B270 6.87 8.82 14.36; H271 7.47 7.08 14.30; H272 6.00 8.57 15.14", "the path's end": "Si15 7.68 2.73 13.59; Si19 7.68 5.13 13.63; Si22 4.03 10.65 13.80; Si23 7.51 10.66 13.79; Si26 3.81 13.09 13.55; Si50 5.71 5.68 12.45; Si51 9.66 5.67 12.46; Si53 2.04 9.80 12.64; Si54 5.76 9.77 12.25; B270 5.77 9.83 14.34; H271 7.68 5.61 15.04; H272 5.77 8.67 14.65"}, "notes_on_the_results": {"doubts": ["As relaxed, the surface differs from the surface as it was built and described: it has gained 1 Si–B bond.", "In at least one state a bare dimer is flat, with opposed spins, where the clean face's are buckled. The values may include that change, whose sign depends on the method.", "The total spin changes between the path's start and the saddle. The crossing between the spin states wasn't calculated, and may lie higher or slow the step.", "The total spin changes between the saddle and the path's end. The crossing between the spin states wasn't calculated, and may lie higher or slow the step.", "The program warned of the electronic state or energy of the path's start (changed order).", "The single point of the saddle, whose energy is the one used, lies 0.06 eV below the run that made its structure, so the two are probably in different electronic states.", "The program warned of the electronic state or energy of the saddle (changed order, unconfirmed state).", "The program warned of the electronic state or energy of the path's end (changed order)."]}, "run_times": ["relaxations with the learned potential PET-MAD and D3(BJ) (272 atoms): 123 s on 8 vCPUs (Intel Xeon).", "r²SCAN+rVV10 relaxation in our DFT code, with the learned potential PET-MAD choosing the steps, 10 runs (272 atoms): 243 to 4,393 s each on 16 vCPUs (AMD EPYC, Intel Xeon).", "a run of our DFT code that needed more memory, 18 runs (272 atoms): 183 to 1,187 s each on 16 vCPUs (AMD EPYC, Intel Xeon, Intel Xeon 6975P-C).", "r²SCAN+rVV10 single point in our DFT code, with a search for lower electronic states, 16 runs (272 atoms): 597 to 2,394 s each on 32 vCPUs (AMD EPYC, Intel Xeon).", "search for the step's paths with the learned potential PET-MAD and D3(BJ) (272 atoms): 7,635 s on 16 vCPUs (AMD EPYC).", "r²SCAN+rVV10 search for saddles and their ends in our DFT code, with the learned potential PET-MAD choosing the steps, 2 runs (272 atoms): 3,031 to 24,989 s each on 16 vCPUs (AMD EPYC, Intel Xeon).", "rev-vdW-DF2 single point in our DFT code, with a search for lower electronic states (272 atoms): 299 s on 32 vCPUs (AMD EPYC).", "RPBE single point in our DFT code, with a search for lower electronic states (272 atoms): 450 s on 16 vCPUs (AMD EPYC).", "HSE06-D3(BJ) single point in our DFT code, with a search for lower electronic states (272 atoms): 71 s on one H200.", "rev-vdW-DF2 single points on 2 structures in our DFT code, with a search for lower electronic states (272 atoms): 2,798 s on 32 vCPUs (AMD EPYC).", "RPBE single points on 2 structures in our DFT code, with a search for lower electronic states (272 atoms): 4,208 s on 16 vCPUs (Intel Xeon).", "HSE06-D3(BJ) single points on 2 structures in our DFT code, with a search for lower electronic states (272 atoms): 117 s on one H200.", "r²SCAN+rVV10 force constants by finite differences in our DFT code, 3 runs (272 atoms): 5,844 to 42,508 s each on 16 vCPUs (AMD EPYC, Intel Xeon).", "search for the lowest product with the learned potential PET-MAD and D3(BJ) (272 atoms): 1,256 s on 16 vCPUs (AMD EPYC)."]}